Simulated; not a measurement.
{"formula": "AgCu2SnF8", "space_group": "C2/m", "property": "electric field gradients and quadrupole couplings", "method": {"name": "r²SCAN+U (U = 3 eV on Cu)", "program": "dft", "known_error": "In our tests on 74 crystals, none a known magnet or with a U, 83 quadrupole couplings lay typically 10% from the measured ones, but small ones can be far off, and in four salts with nearly degenerate d orbitals Fe's Mössbauer splittings were mostly 1.6 to 3 times too large."}, "notes": ["The gradients are for atoms at rest. Vzz is the tensor's principal value of largest size. A coupling is the size of eQVzz/h, for the isotope's tabulated quadrupole moment Q (Stone, IAEA, INDC(NDS)-0833, 2021). A site's number counts its element's sites in the structure's order.", "Spin–orbit coupling is left out, which can move the gradients at and beside Sn. In our tests it moved some heavy elements' by next to nothing, and Bi's in Bi₂Se₃ by over half.", "The gradients are those of the magnetic state, whose order, uneven filling of the orbitals or slight distortion can give a site a gradient or an asymmetry that the structure's symmetry forbids. Where it makes a site's atoms differ, the largest is given. An NQR line leaves out the hyperfine field of that order, which would split it.", "The remaining notes are on the crystal's structure and ground state.", "r²SCAN+U can choose the wrong magnetic order, or give one to a crystal that really has none."], "caution": "Some of these results are doubtful; see the notes after them.", "values": {"sites": {"Ag": {"Vzz_1e21_V_per_m2": -9.38, "asymmetry": 0.6}, "Cu": {"Vzz_1e21_V_per_m2": 10.1, "asymmetry": 0.25, "Vzz_axis": "towards a neighbouring F", "isotope": "63Cu", "quadrupole_coupling_size_MHz": 53.6, "highest_NQR_line_MHz": 27.1}, "Sn": {"Vzz_1e21_V_per_m2": 1.99, "asymmetry": 0.62}, "F1": {"Vzz_1e21_V_per_m2": 11.8, "asymmetry": 0.53}, "F2": {"Vzz_1e21_V_per_m2": -8.5, "asymmetry": 0.53}, "F3": {"Vzz_1e21_V_per_m2": 13.0, "asymmetry": 0.25}}}, "structure": {"cell": {"a": 7.09, "b": 6.799, "c": 7.127, "beta": 100.35}, "sites": [["Ag", "2a", 0, 0, 0], ["Cu", "4i", 0.4762, 0, 0.7761], ["Sn", "2c", 0, 0, 0.5], ["F", "4i", 0.2846, 0, 0.5319], ["F", "4i", 0.3199, 0, 0.0042], ["F", "8j", 0.0189, 0.2023, 0.7016]], "relaxed_in": "r²SCAN+U (U = 3 eV on Cu)", "starting_structure": "a calculated one from the Alexandria database"}, "ground_state": {"method": "r²SCAN+U", "program": "dft", "energy_above_hull_meV_per_atom": 106, "magnetic_order": "ferromagnetic"}, "notes_on_the_results": {"notes": ["By Löwdin's projections, Cu's d orbitals hold 9.53 electrons, and dxy + dx²−y² − (dxz + dyz)/2 − dz² is +0.42, with z along the axis of Vzz. These counts move charge from anions to cations, so they compare only between sites with like neighbours, and to about 0.03 electron. A positive imbalance makes Vzz more positive, but uneven p orbitals, which aren't counted, often outweigh it.", "At Ag, Sn, F1, F2 and F3, a coarser mesh of k-points may change the gradient by up to a quarter, or by 0.04 × 10²¹ V/m² where it is small.", "The remaining notes are on the crystal's structure and ground state.", "The electrons with a U may settle in several states, and this is the lowest that a search found in this cell.", "The ground state's Fermi level lies about 0.3 eV above a gap of about 0.9 eV, with 1 electron between them for every 12 atoms, and about 0.2 eV below a gap of about 0.4 eV, with 1 hole between them for every 12 atoms.", "The crystal comes out as a metal with its U, which suits insulators: a U favours moments, and an order of charges or orbitals that would open a gap can be missed."]}, "run_times": {"this_property": ["r²SCAN+U single point with electric field gradients, 2 runs (12 atoms, spin-polarised): 60 s (605 k-points) and 99 s (1,183 k-points) on 16 vCPUs (AMD EPYC).", "r²SCAN+U single point (12 atoms, 600 k-points, spin-polarised): 67 s on 16 vCPUs (AMD EPYC).", "Together these used 60 vCPU-minutes."]}}